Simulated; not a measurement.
{"formula": "TiNb6Pt", "space_group": "Amm2", "property": "electric field gradients and quadrupole couplings", "method": {"name": "r²SCAN", "program": "dft", "known_error": "These runs use's own PAW data, which differ from the ground state's."}, "notes": ["The gradients are for atoms at rest. Vzz is the tensor's principal value of largest size. A coupling is the size of eQVzz/h, for the isotope's tabulated quadrupole moment Q (Stone, IAEA, INDC(NDS)-0833, 2021). A site's number counts its element's sites in the structure's order.", "Spin–orbit coupling is left out, which can move the gradients at and beside Pt. In our tests it moved some heavy elements' by next to nothing, and Bi's in Bi₂Se₃ by over half.", "We haven't compared a gradient at Pt with measurement, so the known error doesn't cover it."], "caution": "Some of these results are doubtful; see the notes after them.", "values": {"sites": {"Ti": {"Vzz_1e21_V_per_m2": -0.31, "asymmetry": 0.96, "isotope": "49Ti", "quadrupole_coupling_size_MHz": 1.87, "highest_NQR_line_MHz": 0.361}, "Nb1": {"Vzz_1e21_V_per_m2": -1.7, "asymmetry": 0.59, "isotope": "93Nb", "quadrupole_coupling_size_MHz": 13.1, "highest_NQR_line_MHz": 2.13}, "Nb2": {"Vzz_1e21_V_per_m2": 8.92, "asymmetry": 0.63, "isotope": "93Nb", "quadrupole_coupling_size_MHz": 69.0, "highest_NQR_line_MHz": 11.1}, "Nb3": {"Vzz_1e21_V_per_m2": -4.59, "asymmetry": 0.5, "isotope": "93Nb", "quadrupole_coupling_size_MHz": 35.5, "highest_NQR_line_MHz": 5.8}, "Nb4": {"Vzz_1e21_V_per_m2": 3.49, "asymmetry": 0.63, "isotope": "93Nb", "quadrupole_coupling_size_MHz": 27.0, "highest_NQR_line_MHz": 4.35}, "Pt": {"Vzz_1e21_V_per_m2": -6.08, "asymmetry": 0.77, "Vzz_axis": "along b"}}}, "structure": {"cell": {"a": 4.501, "b": 9.433, "c": 6.509}, "sites": [["Ti", "2a", 0, 0, 0], ["Nb", "2a", 0, 0, 0.492], ["Nb", "2b", 0.5, 0, 0.2462], ["Nb", "4d", 0, 0.2494, 0.7473], ["Nb", "4e", 0.5, 0.2488, 0.9973], ["Pt", "2b", 0.5, 0, 0.7508]], "relaxed_in": "r²SCAN", "starting_structure": "a calculated one from the Alexandria database"}, "ground_state": {"method": "r²SCAN", "program": "dft", "energy_above_hull_meV_per_atom": 51, "magnetic_order": "none"}, "notes_on_the_results": {"notes": ["By Löwdin's projections in the DFT code, Pt's d orbitals hold 8.77 electrons, and dxy + dx²−y² − (dxz + dyz)/2 − dz² is −0.01, with z along the axis of Vzz. These counts move charge from anions to cations, so they compare only between sites with like neighbours, and to about 0.03 electron. A positive imbalance makes Vzz more positive, but uneven p orbitals, which aren't counted, often outweigh it.", "The gradient at Pt is what is left of large parts that cancel.", "At Ti, Nb1, Nb2, Nb3 and Nb4, a coarser mesh of k-points may change the gradient by up to a quarter, or by 0.04 × 10²¹ V/m² where it is small.", "Where the asymmetry is near 1, Vzz's sign and axis say little."]}, "run_times": {"this_property": ["r²SCAN single point with electric field gradients (8 atoms, 2,808 k-points): 1.8 min on 4 vCPUs (Intel Xeon).", "r²SCAN single point with electric field gradients on a coarser k-mesh as a check (8 atoms, 1,408 k-points): 69 s on 4 vCPUs (Intel Xeon).", "r²SCAN single point (8 atoms, 648 k-points): 39 s on 4 vCPUs (AMD EPYC).", "Together these used 14 vCPU-minutes."]}}